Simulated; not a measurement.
{"formula": "C12H12N2O5", "space_group": "P-1", "property": "spin–orbit splittings at the band edges", "method": {"name": "r²SCAN with spin–orbit coupling", "program": "dft", "known_error": "In our tests on 11 semiconductors with no atom heavier than tellurium, r²SCAN's split-off energies were typically 5% under the measured ones (in Carrier and Wei, arXiv:cond-mat/0403409), while its gaps are usually too narrow, and its spin splittings have had only one test against measurement (Sakano et al., arXiv:1205.3005)."}, "notes": ["The bands, and so the gap, were made self-consistent with spin–orbit coupling, with no atom moved.", "The crystal has an inversion, which with time reversal keeps every level twofold, so no band's spins are split.", "Coordinates of k are in the reciprocal axes of the conventional cell.", "The remaining notes are on the crystal's structure and ground state.", "In a crystal of molecules, the gap in r²SCAN+rVV10 was typically 35 to 45% narrower than by G₀W₀ in our tests."], "values": {"r²SCAN_gap_without_the_coupling_eV": 2.67, "r²SCAN_gap_with_the_coupling_eV": 2.67, "valence_top_at": "near k = (−0.04, 0.29, 0.25)", "conduction_bottom_at": "zone-boundary point k = (0.5, 0, 0.5)", "valence_spin_splitting_meV": 0, "valence_spin_splitting_coefficient_α_eV_Å": 0, "conduction_spin_splitting_meV": 0, "conduction_spin_splitting_coefficient_α_eV_Å": 0}, "structure": {"cell": {"a": 5.156, "b": 8.616, "c": 12.755, "alpha": 79.66, "beta": 80.38, "gamma": 85.48}, "sites": [["C", "2i", 0.034, 0.1355, 0.2806], ["C", "2i", 0.035, 0.792, 0.6184], ["C", "2i", 0.0671, 0.6846, 0.4241], ["C", "2i", 0.0734, 0.6335, 0.3269], ["C", "2i", 0.0755, 0.8889, 0.8959], ["C", "2i", 0.1229, 0.3105, 0.7351], ["C", "2i", 0.1332, 0.207, 0.5423], ["C", "2i", 0.3244, 0.8418, 0.947], ["C", "2i", 0.3223, 0.2024, 0.703], ["C", "2i", 0.3269, 0.1503, 0.6068], ["C", "2i", 0.3442, 0.7117, 0.7949], ["C", "2i", 0.4309, 0.6919, 0.9034], ["H", "2i", 0.036, 0.0161, 0.8771], ["H", "2i", 0.0334, 0.6634, 0.6403], ["H", "2i", 0.0989, 0.1641, 0.0539], ["H", "2i", 0.2197, 0.6413, 0.4722], ["H", "2i", 0.2298, 0.5521, 0.2986], ["H", "2i", 0.2341, 0.8212, 0.5784], ["H", "2i", 0.2841, 0.8235, 0.0347], ["H", "2i", 0.335, 0.5877, 0.9522], ["H", "2i", 0.3578, 0.3325, 0.1024], ["H", "2i", 0.4655, 0.9342, 0.9194], ["H", "2i", 0.472, 0.1597, 0.7525], ["H", "2i", 0.4801, 0.0649, 0.5818], ["O", "2i", 0.046, 0.5319, 0.1394], ["O", "2i", 0.1545, 0.1491, 0.4497], ["O", "2i", 0.2261, 0.0463, 0.2649], ["O", "2i", 0.2906, 0.3095, 0.8914], ["O", "2i", 0.4302, 0.6426, 0.7203], ["N", "2i", 0.1222, 0.3661, 0.8353], ["N", "2i", 0.1321, 0.824, 0.7951]], "relaxed_in": "r²SCAN+rVV10", "starting_structure": "a measured one from the Crystallography Open Database"}, "ground_state": {"method": "r²SCAN+rVV10", "program": "dft", "energy_above_hull_meV_per_atom": 316, "magnetic_order": "none"}, "notes_on_the_results": {"notes": ["Without the coupling, neither edge is a threefold level that lies clear of the other bands, so no split-off energy is given.", "The remaining notes are on the crystal's structure and ground state.", "Its volume ends 6% smaller than in the measured structure from which it began. The calculation leaves out thermal and zero-point expansion."]}, "run_times": {"this_property": ["r²SCAN single point, 2 runs (62 atoms): 11 s (20 k-points) and 25 s (84 k-points) on 16 vCPUs (Intel Xeon).", "r²SCAN single point with band energies, 2 runs (62 atoms, 20 k-points): 27 s (bands at 52 k-points) and 32 s (bands at 81 k-points) on 16 vCPUs (Intel Xeon).", "r²SCAN+SOC single point with band energies (62 atoms, 20 k-points, with a search for the band edges over many further k-points): 34 s on 16 vCPUs (Intel Xeon).", "Together these used 34 vCPU-minutes."]}}